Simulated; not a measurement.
{"formula": "CsHg2MnI8", "space_group": "P-1", "property": "relaxed structure and formation energy", "method": {"name": "r²SCAN+U+rVV10 (U = 1.7 eV on Mn)", "program": "dft", "known_error": "On oxides and halides with a U in our tests, it missed measured formation enthalpies by 0.03 eV per atom and volumes by 2% on average. Its competing phases and elements may have used any of our builds. Put on one zero, their energies agreed within 0.13 meV per atom in nine of ten, but about one magnetic run in fifty ended in another state."}, "notes": ["A learned potential took the relaxation's first steps, and DFT finished it. No distortion of lower symmetry was looked for, except any that an order of spins or orbitals brings, so the crystal may be unstable against one.", "The values with spin–orbit coupling rest on a further run, with no atom moved and the spins started along c. All the others leave it out.", "The hull is built from a list of measured and predicted phases of these elements, in the same method. Most of those were relaxed by a learned potential and then loosely by DFT, which in a few left the potential's cell as it was.", "The energies of the metals with a U, and of O₂, F₂ and Cl₂, each have a shift that is fitted to measured formation enthalpies.", "The states at the Fermi level are averaged over about 0.1 eV.", "A label such as I1 counts that element's sites, in the structure's order.", "The crystal's structure is within 0.1 Å of space group C2/m.", "The formation energy is relative to bcc Cs, solid Hg, Mn's fitted energy and solid I₂.", "Our list of phases has no other structure of this formula, so none was compared.", "r²SCAN+U+rVV10 can choose the wrong magnetic order, or give one to a crystal that really has none."], "caution": "Some of these results are doubtful; see the notes after them.", "structure": {"cell": {"a": 7.239, "b": 7.245, "c": 10.423, "alpha": 80.48, "beta": 80.77, "gamma": 65.95}, "sites": [["Cs", "1a", 0, 0, 0], ["Hg", "2i", 0.3674, 0.3693, 0.2987], ["Mn", "1b", 0, 0, 0.5], ["I", "2i", 0.1996, 0.7037, 0.6998], ["I", "2i", 0.2269, 0.226, 0.5395], ["I", "2i", 0.2971, 0.7991, 0.3006], ["I", "2i", 0.3258, 0.3242, 0.0529]], "relaxed_in": "r²SCAN+U+rVV10 (U = 1.7 eV on Mn)", "before_relaxation": {"source": "a calculated one from the Alexandria database", "space_group": "P-1", "cell": {"a": 7.319, "b": 7.466, "c": 10.953, "alpha": 82.97, "beta": 84.98, "gamma": 68.88}, "sites": [["Cs", "1a", 0, 0, 0], ["Hg", "2i", 0.3291, 0.3873, 0.2958], ["Mn", "1b", 0, 0, 0.5], ["I", "2i", 0.1927, 0.7485, 0.6805], ["I", "2i", 0.2284, 0.2131, 0.5228], ["I", "2i", 0.2879, 0.7776, 0.3069], ["I", "2i", 0.3552, 0.279, 0.0634]]}}, "values": {"formation_energy_eV_per_atom": -0.617, "energy_above_hull_meV_per_atom": 76, "band_gap_eV": 0.0, "states_at_fermi_level_per_eV_per_atom": 0.55, "unenhanced_sommerfeld_coefficient_mJ_per_K2_per_mol_of_atoms": 1.29, "density_g_per_cm3": 5.44, "volume_Å3_per_atom": 40.81, "magnetic_order": "ferromagnetic", "kind_of_order_is_decided_in_this_method": false, "net_moment_μB_per_formula_unit": 4.05, "formation_energy_with_spin_orbit_eV_per_atom": -0.62, "band_gap_with_spin_orbit_eV": 0.0, "states_at_fermi_level_with_spin_orbit_per_eV_per_atom": 0.53, "dimensions_of_bonding": 3, "is_polar": false, "nearest_neighbours_Å": {"Hg–I": 2.71, "Mn–I": 2.83, "Cs–I": 3.83}, "neighbours": {"Cs": "10 I at 3.83 to 4.47 Å [2 more I at 5.05 Å]", "Hg": "4 I at 2.71 to 2.96 Å [HgI₄, with angles of 84 to 131°]", "Mn": "6 I (2 at 2.83, 2 at 2.84 and 2 at 2.86 Å) [MnI₆ octahedron]", "I1 and I3": "1 Mn at 2.83 to 2.84 Å, 1 Hg at 2.95 to 2.96 Å (Mn–I–Hg 115°) and 1 Cs at 3.83 to 3.84 Å", "I2": "1 Hg at 2.76 Å and 1 Mn at 2.86 Å (Hg–I–Mn 109°)", "I4": "1 Hg at 2.71 Å and 3 Cs (1 at 4.09, 1 at 4.46 and 1 at 4.47 Å)"}, "lowest_mixture_of_other_formulas": [{"formula": "HgI2", "space_group": "Cmc2_1", "share_of_atoms": 0.5, "formation_energy_eV_per_atom": -0.332, "structure_is_from": "the Materials Project"}, {"formula": "CsMnI3", "space_group": "P6_3/mmc", "share_of_atoms": 0.208, "formation_energy_eV_per_atom": -1.257, "structure_is_from": "the Materials Project"}, {"formula": "CsI3", "space_group": "Pnma", "share_of_atoms": 0.167, "formation_energy_eV_per_atom": -0.954, "structure_is_from": "the Materials Project"}, {"formula": "MnI2", "space_group": "P-3m1", "share_of_atoms": 0.125, "formation_energy_eV_per_atom": -0.848, "structure_is_from": "the Materials Project"}], "energy_above_that_mixture_meV_per_atom": 76}, "notes_on_the_results": {"notes": ["Through its 4 I, Hg shares corners with 3 Mn. Through its 6 I, Mn shares corners with 6 Hg. That count leaves out Cs.", "The magnetic order is undecided, since the lowest states are too close to rank with confidence.", "Occupations of the d shells' natural orbitals, out of 1 for each spin, with U = 1.7 eV on Mn: Mn, majority 1.00 × 3, 0.97, 0.95 and minority 0.15, 0.14, 0.03 × 3.", "The electrons with a U may settle in several states, and this is the lowest that a search found in this cell.", "Its Fermi level lies about 0.3 eV below a gap of about 1.6 eV, with 1 hole between them for every 12 atoms.", "The crystal comes out as a metal with its U, which suits insulators: a U favours moments, and an order of charges or orbitals that would open a gap can be missed."]}, "run_times": {"relaxation_and_ground_state": ["The learned potential PET-OMat, first guess at the structure, which DFT may not use (12 atoms): 8 s on 4 vCPUs (Intel Xeon).", "r²SCAN+U+rVV10 single point, 21 runs (spin-polarised): from 10 s (12 atoms, 18 k-points) to 1.8 min (48 atoms, 16 k-points, light settings) on 16 vCPUs (Intel Xeon), summing to 12 min.", "r²SCAN+U+rVV10 single point, 2 runs (12 atoms, 12 k-points, spin-polarised, light settings): 23 to 37 s each on 4 vCPUs (Intel Xeon).", "r²SCAN+U+rVV10 search for the lowest filling of the orbitals, 2 runs (12 atoms, spin-polarised, light settings): 67 s (6 k-points) and 70 s (8 k-points) on 4 vCPUs (Intel Xeon).", "r²SCAN+U+rVV10 relaxation, 8 runs (spin-polarised): from 96 s (12 atoms, 210 k-points, 2 steps) to 23 min (48 atoms, 30 k-points, 13 steps) on 16 vCPUs (Intel Xeon), summing to 51 min.", "r²SCAN+U+rVV10 single point with band energies, 3 runs (12 atoms, 224 k-points, spin-polarised): from 96 s (bands at 30 k-points) to 2.8 min (bands at 274 k-points) on 16 vCPUs (Intel Xeon), summing to 6.5 min.", "r²SCAN+U+rVV10 single point with density of states (12 atoms, 48 k-points, 384-point k-mesh for the density of states, spin-polarised): 51 s on 16 vCPUs (Intel Xeon).", "r²SCAN+U+rVV10+SOC single point with density of states (12 atoms, 48 k-points, 384-point k-mesh for the density of states): 5.1 min on 16 vCPUs (Intel Xeon).", "Together these used 20 vCPU-hours."]}}